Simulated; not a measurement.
{"material": "ZrO2 with Mg on 3.12% of the cation sites and compensating vacancies on 1.56% of the O sites, as a (001) film at +1% biaxial strain", "wanted": "its permittivity, stiffness and piezoelectric constants", "series": ["Fluorite oxides with 1 Mg on cation sites and 1 anion vacancy, in a cell of 32 formula units, as a (001) film at +1% strain: the host changes", "ZrO2 with 1 X on cation sites and 1 anion vacancy, in a cell of 32 formula units, as a (001) film at +1% strain: the element X changes", "ZrO2 with 1 Mg on cation sites and 1 anion vacancy, in a cell of 32 formula units, as a (001) film: the strain changes"], "method": "Plane-wave PAW DFT in our DFT code, at 0 K, in a neutral periodic cell of 32 formula units, Zr31MgO63, with a smooth cutoff centred at 570 eV (510 in HSE06). Structures were searched with the learned potential PET-MAD, and relaxed on the forces of r²SCAN+rVV10. The cations are in one fixed quasi-random arrangement. Vacancies and guest anions are on the lowest sites that a search of each stress-free phase found. The search for the tetragonal phase leans against forms in which Hf and Zr lose their eighth bond, so such a form can lie lower. The film is a bulk cell with no surfaces, whose plane is held at this strain from the same composition's stress-free polar phase (positive is tensile). It can stretch and shear out of that plane. The other phases are clamped to that plane, each in the lowest of the orientations that fit it best. One that wasn't found may last in an orientation that fits less well. Values in r²SCAN, PBEsol and LDA are each relaxed again in that functional, on its own lattice. Gaps are between the last filled and the first empty level on four k-points that include Γ, after a search for lower electronic states, and HSE06's are on the r²SCAN+rVV10 structures. Optical permittivities and Born charges are by perturbation theory, on k-points that our DFT code refines. The ions' harmonic response, the stiffness and the Berry phases are by finite differences on the k-point (¼, ¼, ¼).", "definitions": "Permittivities are relative and at fixed strain, stiffnesses are at fixed field, and piezoelectric constants are the proper ones. All are those of one domain, with no part from moving walls, hopping defects or a change of phase. Axes 1, 2 and 3 are x, y and z, which lie along or near each cell's a, b and c. In the polar phase a is the long axis, and c points along the polarisation as counted from the fluorite structure. The tetragonal phase has a cell like the fluorite's, and its fourfold axis is that of its largest shift, which is usually a. d33f is along the normal of the film, with the plane across it clamped. A mean is a third of the trace. Stiffnesses are the slopes of the stress in the strained state, and C13 is that of σ3. The effective polar frequency is that at which one vibration with all the Born charges' strength would give the ions' part of the permittivity. The shifts are means along axis 3, for a field or a strain along it, and linearity is tested only there. Coordinations are Hoppe's effective ones.", "known_errors": ["Mean errors of r²SCAN+rVV10 against measurements at room temperature, with marks that were set beforehand: monoclinic and polar fluorites' static permittivity, 17% on 4 values (mark 25%); bulk yttria-stabilised zirconia's static permittivity, 21% on 4 values (mark 20%) and 44% on 1 change with doping, which misses; doped tetragonal and cubic films' static permittivity, 41% on 6 values (mark 25%), which misses; yttria-stabilised zirconia's optical permittivity, 9% on 1 value (mark 10%).", "For HfO2 and its alloys alone, the sizes were off by these amounts: static permittivity −31 to +145% (8 values).", "For ZrO2 and its alloys alone, the sizes were off by these amounts: static permittivity −11 to +27% (6 values); optical permittivity +9% (1 value).", "Laboratories differ by up to about half on these permittivities. Stiffnesses, piezoelectric constants, strained films and uncompensated vacancies weren't checked against measurements.", "Against denser k-meshes, in one or two doped cells, the semilocal permittivities, stiffnesses and e33 moved by 0.2% at most, and the shears' e by under 2%, but the one k-point splits tetragonal HfO2's two equal principal values by up to 6%.", "In 16 polar cells VASP, along our DFT code's patterns of shifts, differed on average by 2.9% in the ions' part of ε33, 3.7% in e33 and 0.6% in C33.", "In 3 doped hafnias, the standard deviation between two or three quasi-random arrangements was 0 to 2% in the monoclinic phase's mean static permittivity, 1 to 5% in the polar one's, 18 to 39% in the tetragonal one's and 7 to 43% in e33.", "In 5 doped zirconias, the standard deviation between two or three quasi-random arrangements was 0 to 1% in the monoclinic phase's mean static permittivity, 1 to 10% in the polar one's, 2 to 7% in the tetragonal one's and 3 to 32% in e33."], "phases": {"polar orthorhombic (Pca2₁)": {"mean_static_permittivity": {"r²SCAN+rVV10": 25.9, "r²SCAN": 26.8, "PBEsol": 27.3, "LDA": 25.3}, "static_permittivity_normal_to_the_film": {"r²SCAN+rVV10": 28.1, "r²SCAN": 29.1, "PBEsol": 28.9, "LDA": 26.9}, "static_permittivity_11_22_33": {"r²SCAN+rVV10": [21.6, 28.0, 28.1], "r²SCAN": [22.0, 29.4, 29.1], "PBEsol": [23.0, 30.0, 28.9], "LDA": [21.6, 27.5, 26.9]}, "mean_optical_permittivity": {"r²SCAN+rVV10": 4.97, "r²SCAN": 4.94, "PBEsol": 5.42, "LDA": 5.41}, "e33_C_per_m2": {"r²SCAN+rVV10": -1.8, "r²SCAN": -1.65, "PBEsol": -1.71, "LDA": -1.9}, "e31_C_per_m2": {"r²SCAN+rVV10": -2.11, "r²SCAN": -2.45, "PBEsol": -1.98, "LDA": -1.48}, "e32_C_per_m2": {"r²SCAN+rVV10": -1.94, "r²SCAN": -1.96, "PBEsol": -1.84, "LDA": -1.72}, "e15_C_per_m2": {"r²SCAN+rVV10": -0.37, "r²SCAN": -0.43, "PBEsol": -0.37, "LDA": -0.28}, "e24_C_per_m2": {"r²SCAN+rVV10": 0.63, "r²SCAN": 0.62, "PBEsol": 0.67, "LDA": 0.69}, "d33f_pm_per_V": {"r²SCAN+rVV10": -5.05, "r²SCAN": -4.61, "PBEsol": -4.97, "LDA": -5.36}, "C11_C22_C33_GPa": {"r²SCAN+rVV10": [307, 364, 358], "r²SCAN": [278, 361, 361], "PBEsol": [301, 352, 346], "LDA": [344, 372, 355]}, "C23_C13_C12_GPa": {"r²SCAN+rVV10": [114, 89, 107], "r²SCAN": [113, 79, 94], "PBEsol": [113, 92, 108], "LDA": [121, 110, 130]}, "C44_C55_C66_GPa": {"r²SCAN+rVV10": [79, 72, 105], "r²SCAN": [77, 65, 99], "PBEsol": [74, 68, 100], "LDA": [79, 78, 110]}, "gap_eV": {"r²SCAN+rVV10": 3.98, "r²SCAN": 4.06, "PBEsol": 3.58, "LDA": 3.54, "HSE06": 5.13}, "lattice_constants_A": {"r²SCAN+rVV10": [5.314, 5.109, 5.064], "r²SCAN": [5.33, 5.121, 5.079], "PBEsol": [5.3, 5.099, 5.05], "LDA": [5.255, 5.064, 5.008]}, "what_explains_them_in_r²SCAN+rVV10": {"volume_per_cation_site_A3": 34.37, "density_g_per_cm3": 5.828, "by_element": {"Mg": {"coordination": 5.3, "bond_A": 2.101, "bader_charge_e": 1.77, "mean_born_charge_e": 2.27, "shift_against_O_pm_per_MV_per_cm": 1.25, "shift_against_O_pm_per_percent_of_strain": -2.61}, "Zr": {"coordination": 6.6, "bond_A": 2.149, "bader_charge_e": 2.69, "mean_born_charge_e": 5.34, "shift_against_O_pm_per_MV_per_cm": 0.98, "shift_against_O_pm_per_percent_of_strain": -1.26}, "O": {"coordination": 3.4, "bond_A": 2.147, "bader_charge_e": -1.35, "mean_born_charge_e": -2.66}}, "mean_stress_in_the_plane_GPa": 4.1, "anions'_mean_polar_shift_A": 0.262, "vacancies'_and_guest_anions'_sites": [{"what": "anion vacancy", "bonded_sites": ["Mg", "Zr", "Zr"], "nearest_dopant_A": 2.0}], "effective_polar_frequency_per_cm": 294, "ions'_part_of_the_permittivity_33": {"linear": 23.2, "between fields of ±1 MV/cm": 23.3}, "with_the_ions_clamped": {"e33_C_per_m2": 0.6, "C33_GPa": 409}, "ions'_part_of_e33_C_per_m2": {"linear": -2.39, "between strains of ±0.5%": -2.4}}}, "tetragonal (P4₂/nmc)": {"not_found": "It relaxed to a structure nearer to the monoclinic phase. It ended 0.10 Å rms from the pure monoclinic phase, with 0 atoms over 0.7 Å from its sites, and 12% of the way to the tetragonal phase."}, "monoclinic (P2₁/c)": {"orientation": "It has its long axis (when stress-free) along the film's normal and its twofold axis in the film's plane.", "mean_static_permittivity": {"r²SCAN+rVV10": 20.0, "r²SCAN": 20.5, "PBEsol": 20.9, "LDA": 19.6}, "static_permittivity_normal_to_the_film": {"r²SCAN+rVV10": 16.6, "r²SCAN": 17.1, "PBEsol": 17.3, "LDA": 16.2}, "static_permittivity's_principal_values": {"r²SCAN+rVV10": [16.4, 21.6, 22.0], "r²SCAN": [16.9, 22.0, 22.6], "PBEsol": [17.2, 22.6, 23.0], "LDA": [16.1, 21.0, 21.6]}, "mean_optical_permittivity": {"r²SCAN+rVV10": 4.83, "r²SCAN": 4.8, "PBEsol": 5.24, "LDA": 5.23}, "gap_eV": {"r²SCAN+rVV10": 4.0, "r²SCAN": 4.05, "PBEsol": 3.59, "LDA": 3.55, "HSE06": 5.12}, "lattice_constants_A": {"r²SCAN+rVV10": [5.314, 5.109, 5.247], "r²SCAN": [5.33, 5.121, 5.278], "PBEsol": [5.3, 5.099, 5.25], "LDA": [5.255, 5.064, 5.203]}, "what_explains_them_in_r²SCAN+rVV10": {"angles_deg": [99.0, 90.0, 90.0], "volume_per_cation_site_A3": 35.17, "density_g_per_cm3": 5.695, "by_element": {"Mg": {"coordination": 5.7, "bond_A": 2.12, "bader_charge_e": 1.77, "mean_born_charge_e": 2.28, "shift_against_O_pm_per_MV_per_cm": 0.57}, "Zr": {"coordination": 6.7, "bond_A": 2.145, "bader_charge_e": 2.68, "mean_born_charge_e": 5.25, "shift_against_O_pm_per_MV_per_cm": 0.48}, "O": {"coordination": 3.4, "bond_A": 2.146, "bader_charge_e": -1.35, "mean_born_charge_e": -2.62}}, "mean_stress_in_the_plane_GPa": 3.1, "vacancies'_and_guest_anions'_sites": [{"what": "anion vacancy", "bonded_sites": ["Mg", "Zr", "Zr"], "nearest_dopant_A": 2.1}], "effective_polar_frequency_per_cm": 340, "ions'_part_of_the_permittivity_33": {"linear": 12.0, "between fields of ±1 MV/cm": 12.0}}}}, "changes": {"from": "ZrO2 with Mg on 3.12% of the cation sites and compensating vacancies on 1.56% of the O sites, as a (001) film at 0% biaxial strain", "the polar phase's static permittivity normal to the film": {"r²SCAN+rVV10": 0.7, "r²SCAN": 0.9, "PBEsol": 0.7, "LDA": 0.4, "methods_agree_on_the_sign": "yes"}, "the polar phase's e33, in C/m²": {"r²SCAN+rVV10": -0.33, "r²SCAN": -0.34, "PBEsol": -0.33, "LDA": -0.29, "methods_agree_on_the_sign": "yes"}, "the polar phase's d33 with its plane clamped, in pm/V": {"r²SCAN+rVV10": -1.12, "r²SCAN": -1.11, "PBEsol": -1.14, "LDA": -1.07, "methods_agree_on_the_sign": "yes"}, "the monoclinic phase's static permittivity normal to the film, with its long axis (when stress-free) along the film's normal and its twofold axis in the film's plane": {"r²SCAN+rVV10": 0.3, "r²SCAN": 0.4, "PBEsol": 0.4, "LDA": 0.3, "methods_agree_on_the_sign": "yes"}}, "r²SCAN+rVV10_structure_of_the_polar_phase": {"cell_A": [[10.628, 0.0, 0.0], [0.0, 10.218, 0.0], [-0.002, 0.015, 10.127]], "fractional_positions": {"Mg": "0.9667 0.9711 0.9825", "Zr": "0.9846 0.9923 0.5021; 0.0140 0.7602 0.7535; 0.0138 0.7607 0.2486; 0.9856 0.4891 0.9980; 0.9837 0.4967 0.5045; 0.0138 0.2550 0.7501; 0.0099 0.2666 0.2670; 0.7668 0.9920 0.7501; 0.7713 0.9925 0.2446; 0.7357 0.7580 0.0019; 0.7350 0.7601 0.4998; 0.7651 0.4911 0.7520; 0.7653 0.4943 0.2489; 0.7386 0.2525 0.0018; 0.7336 0.2567 0.5004; 0.4844 0.9902 0.0011; 0.4837 0.9911 0.5011; 0.5156 0.7583 0.7498; 0.5154 0.7600 0.2523; 0.4905 0.4955 0.9983; 0.4848 0.4926 0.4984; 0.5173 0.2579 0.7491; 0.5171 0.2569 0.2503; 0.2608 0.9894 0.7555; 0.2623 0.9902 0.2526; 0.2319 0.7603 0.0019; 0.2335 0.7586 0.5011; 0.2641 0.4964 0.7472; 0.2652 0.4933 0.2462; 0.2531 0.2627 0.9895; 0.2369 0.2578 0.5000", "O": "0.8589 0.8506 0.8690; 0.8858 0.8567 0.6226; 0.8645 0.8605 0.3742; 0.8806 0.8472 0.1239; 0.9336 0.5883 0.8220; 0.8164 0.5929 0.5733; 0.9317 0.5929 0.3238; 0.8163 0.5863 0.0686; 0.8654 0.3541 0.8764; 0.8855 0.3580 0.6258; 0.8639 0.3593 0.3775; 0.8921 0.3558 0.1275; 0.9312 0.0904 0.8136; 0.8158 0.0909 0.5693; 0.9346 0.0938 0.3237; 0.8345 0.0959 0.0743; 0.6117 0.8923 0.8758; 0.6354 0.8923 0.6250; 0.6135 0.8928 0.3756; 0.6354 0.8945 0.1249; 0.6803 0.6555 0.8226; 0.5665 0.6593 0.5696; 0.6824 0.6587 0.3212; 0.5675 0.6593 0.0743; 0.6158 0.3913 0.8742; 0.6363 0.3923 0.6242; 0.6136 0.3924 0.3742; 0.6410 0.3895 0.1242; 0.6808 0.1562 0.8238; 0.5672 0.1575 0.5724; 0.6843 0.1586 0.3200; 0.5690 0.1551 0.0730; 0.3631 0.8582 0.8767; 0.3841 0.8585 0.6270; 0.3641 0.8569 0.3766; 0.3862 0.8583 0.1261; 0.4327 0.5934 0.8209; 0.3178 0.5925 0.5707; 0.4313 0.5907 0.3189; 0.3158 0.5873 0.0684; 0.3695 0.3620 0.8690; 0.3872 0.3574 0.6216; 0.3621 0.3579 0.3706; 0.3936 0.3589 0.1202; 0.4266 0.0977 0.8289; 0.3158 0.0926 0.5758; 0.4310 0.0927 0.3241; 0.3074 0.0928 0.0745; 0.1128 0.8887 0.8782; 0.1343 0.8937 0.6270; 0.1134 0.8917 0.3780; 0.1379 0.8878 0.1302; 0.1817 0.6582 0.8224; 0.0684 0.6591 0.5747; 0.1837 0.6571 0.3232; 0.0709 0.6476 0.0778; 0.1184 0.3921 0.8758; 0.1376 0.3920 0.6247; 0.1133 0.3977 0.3765; 0.1372 0.3586 0.1244; 0.1771 0.1554 0.8323; 0.0672 0.1609 0.5697; 0.1774 0.1576 0.3197"}}, "run_times": ["one phase's search with PET-MAD, and its r²SCAN+rVV10 relaxations in our DFT code, 3 runs (95 atoms): 528 to 604 s each on 4 vCPUs (AMD EPYC).", "one phase's search with PET-MAD, and its r²SCAN+rVV10 relaxations in our DFT code, 3 runs (95 atoms): 597 to 859 s each on 8 vCPUs (AMD EPYC).", "one phase's r²SCAN+rVV10 relaxations in our DFT code as a clamped film, with starts and steps from PET-MAD, 3 runs (95 atoms): 196 to 1,647 s each on 8 vCPUs (Intel Xeon).", "r²SCAN+rVV10 relaxations and responses to fields and strains, for 2 phases, in our DFT code (95 atoms): 5,438 s on 16 vCPUs (Intel Xeon).", "the phases relaxed again in r²SCAN, in our DFT code, with steps from PET-MAD (95 atoms): 149 s on 8 vCPUs (Intel Xeon).", "r²SCAN relaxations and responses to fields and strains, for 2 phases, in our DFT code (95 atoms): 2,577 s on 16 vCPUs (Intel Xeon).", "the phases relaxed again in PBEsol, in our DFT code, with steps from PET-MAD (95 atoms): 114 s on 8 vCPUs (Intel Xeon).", "PBEsol relaxations and responses to fields and strains, for 2 phases, in our DFT code (95 atoms): 1,913 s on 16 vCPUs (Intel Xeon).", "the phases relaxed again in LDA, in our DFT code, with steps from PET-MAD (95 atoms): 104 s on 8 vCPUs (AMD EPYC).", "LDA relaxations and responses to fields and strains, for 2 phases, in our DFT code (95 atoms): 1,203 s on 16 vCPUs (Intel Xeon).", "HSE06 single points in our DFT code, with a search for lower electronic states (95 atoms): 1,220 s on 16 vCPUs (Intel Xeon)."]}